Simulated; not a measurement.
{"formula": "K2VI5", "space_group": "C2", "property": "band gap", "method": {"name": "HSE06, without phonons or spin–orbit coupling, but for the values that name the coupling", "program": "dft", "known_error": "In our tests on 44 magnetic insulators of 3d metals, HSE06 missed the measured gap, mostly an edge of absorption, by 0.7 eV on average, and was usually too wide."}, "notes": ["Whether the gap is direct is judged in the zone of the magnetic cell, which is twice as large as the crystal's primitive cell and folds its bands.", "HSE06 can hold up moments and open a false gap in a compound that is really a metal, as many with one d electron or a mixed valence are.", "That is with the moments along c, and is only an estimate, since a magnet's band edges may be other states in the two methods.", "The remaining notes are on the crystal's structure and ground state.", "r²SCAN+U+rVV10 can choose the wrong magnetic order, or give one to a crystal that really has none."], "values": {"band_gap_eV": 2.29, "gap_type": "indirect, but nearly direct", "least_direct_gap_eV": 2.3, "band_gap_with_spin_orbit_eV": 2.11, "sizes_of_the_largest_moments_within_atomic_spheres_μB": {"V": 1.97}}, "structure": {"cell": {"a": 14.401, "b": 7.143, "c": 8.489, "beta": 123.96}, "sites": [["K", "4c", 0.223, 0, 0.7562], ["V", "2a", 0, 1.0068, 0], ["I", "2a", 0, 0.6399, 0], ["I", "4c", 0.0258, 0.1811, 0.2972], ["I", "4c", 0.2362, 0.0085, 0.1845]], "relaxed_in": "r²SCAN+U+rVV10 (U = 1 eV on V)", "starting_structure": "a calculated one from the Alexandria database"}, "ground_state": {"method": "r²SCAN+U+rVV10", "program": "dft", "energy_above_hull_meV_per_atom": 91, "band_gap_eV": 1.47, "band_gap_with_spin_orbit_eV": 1.29, "magnetic_order": "antiferromagnetic"}, "notes_on_the_results": {"notes": ["The gap with spin–orbit coupling is HSE06's, less the 0.18 eV that the coupling takes from the gap in r²SCAN+U+rVV10 on this structure.", "The remaining notes are on the crystal's structure and ground state.", "The spins lie 7.1 Å or more apart and hardly couple, so they would be paramagnetic at all but the lowest temperatures."]}, "run_times": {"this_property": ["HSE06 single point with band energies (16 atoms, 15 k-points, bands at 5 k-points, spin-polarised): 1.8 min on 32 vCPUs (Intel Xeon)."]}}